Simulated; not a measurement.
{"formula": "V2Mn", "space_group": "I4/mmm", "property": "magnetic ground state among collinear orders", "method": {"name": "r²SCAN", "program": "dft", "known_error": "On metals of V to Ni other than oxides and halides in our tests, it told rightly whether a magnet has a net moment or is an antiferromagnet in 82 of 96, made strong magnets' net moments 14% too large on average, and gave moments to 13 of 22 that have no magnetic order. Its competing phases and elements may have used any of our builds. Put on one zero, their energies agreed within 0.13 meV per atom in nine of ten, but about one magnetic run in fifty ended in another state."}, "notes": ["The moments are spins alone, and a site's is that within a sphere whose radius is about 0.4 of its atom's shortest bond.", "Plain r²SCAN's moments in the antiferromagnetic metals that we tested were about right where the measured ones are large, but 1 to 2 μB too high where those are about 2 μB or less. Plain r²SCAN also gives moments, small or large, to many metals that have no magnetic order."], "caution": "Some of these results are doubtful; see the notes after them.", "structure": {"cell": {"a": 2.896, "c": 8.851}, "sites": [["V", "4e", 0, 0, 0.3388], ["Mn", "2a", 0, 0, 0]], "relaxed_in": "r²SCAN", "starting_structure": "a calculated one from the Open Quantum Materials Database"}, "values": {"magnetic_order": "antiferromagnetic", "kind_of_order_is_decided_in_this_method": false, "net_moment_μB_per_formula_unit": 0.0, "site_moments_μB": {"V": [0.76, -0.76], "Mn": [1.21, -1.21]}, "list_of_orders": [{"order": "the ground state's order (spins opposed in all of the Mn–V pairs at 2.47 Å and all of the V–V pairs at 2.57 Å)", "energy_meV_per_magnetic_atom": -0.5}, {"order": "parallel spins on Mn with V opposed (0.1 μB on V and 0.2 μB on Mn)", "energy_meV_per_magnetic_atom": -0.3}, {"order": "no moments", "energy_meV_per_magnetic_atom": 0}]}, "ground_state": {"method": "r²SCAN", "program": "dft", "energy_above_hull_meV_per_atom": 13}, "notes_on_the_results": {"notes": ["By their coarse meshes of k-points, the list's energies can be several meV off.", "The magnetic order is undecided, since the lowest states are too close to rank with confidence. The values are for one of them. Spins are opposed in all of the Mn–V pairs at 2.50 Å and in all of the V–V pairs at 2.58 Å. The spins form alternating (100) layers, 1.4 Å apart.", "This is the lowest state found from 17 collinear starts. The list's distances and energies, per V or Mn atom, are from rougher runs with fewer k-points, on the structure relaxed from parallel spins. With the two compared states relaxed and with the full k-points, this state lies 1.8 meV per V or Mn atom below the state without moments."]}}